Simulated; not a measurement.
{"step": "SiHI2* → SiHI* + I*", "face": "CoSi(100)", "about": "Part of a network of reactions for the thermal atomic layer deposition of CoSi on itself. The slab was cut from the crystal at rev-vdW-DF2's lattice (a = 4.419 Å), and is 7.5 Å thick, with its lowest 50% of atoms held and Co and Si outermost. In rev-vdW-DF2 it had the lowest surface energy, by only 1 to 3%, of 29 endings of 6 low-index faces that aren't polar, each in its smallest cell, at chemical potentials midway between those of the film's equilibria with its two neighbouring solids. In rev-vdW-DF2's tests of this slab with Cl, CO and an adatom, a finer k-mesh than the energies' moved an energy of adsorption by up to 0.008 eV (0.5%), a wider cell (where the site was the same) by 0.005 eV (0.3%), and more held layers by 0.01 eV (0.7%), where the percentages are of those energies' mean size. The clean slab has no moment in rev-vdW-DF2, but r²SCAN+rVV10 has a magnetic state that is 20 meV an atom lower, which isn't used.", "method": "Plane-wave PAW DFT in our DFT code. rev-vdW-DF2 made the structures and vibrations, from starts that learned potentials proposed, and r²SCAN+rVV10, optB88-vdW and RPBE are single points on those structures. optB88-vdW is close kin to rev-vdW-DF2, so their agreement shows little, and RPBE has no dispersion, so it binds large fragments too weakly. A star marks what is adsorbed. Each fragment is alone in its cell on a clean face, where a film that grows is crowded and rough. Energies are electronic, with no zero-point energy unless they say so. The slab is Co48Si48, with its lowest 48 atoms held, in a cell of 1.17 nm² by 22.5 Å, with a dipole correction. Its k-mesh is 2×2 shifted for structures and 3×3 for energies, which are extrapolated from a Gaussian smearing of 0.2 eV. Each energy had a search for lower electronic states. rev-vdW-DF2's also tested for a magnet, and the other methods have spin only where it found one. Wavenumbers are with the slab held still, so by the reduced mass the stretch of a bond to one of its atoms is too low, by up to about half where that atom is much the lighter. Reactants and products are each at their lowest found, and apart, from runs that aren't among those timed here. Atoms count as bonded within 1.22 times the sum of their covalent radii plus 0.1 Å, and hollows of different stacking aren't told apart.", "search": "The learned potential PET-MAD began 18 scans and 40 guesses with the bonds half made, and refined the lowest, which it also tried at 24 other places. Another learned potential climbed from 32 copies of the lowest tops. DFT tried 3 of the lowest paths, and a lower one may exist. Moves between sites and conformers are taken to be faster than the step. One calculator jumped between all these structures, which is the likely cause of any warning on its trajectory's energy.", "known_errors": ["Against 15 barriers of small molecules on Ru, Rh, Ir and NiAl, derived from measurements (three are those of functionals that match molecular beams, one of them RPBE), the mean absolute error was 0.41 eV (46% of the mean size) in rev-vdW-DF2, 0.50 (55%) in r²SCAN+rVV10, 0.35 (39%) in optB88-vdW and 0.16 (18%) in RPBE. On average rev-vdW-DF2 put the 7 from the gas 0.56 eV (77%) too low, the 5 splittings on the surface 0.29 eV (31%) too low and the 3 recombinations 0.28 eV (22%) too high. In rev-vdW-DF2, 29 differences between them of over 0.2 eV (0.87 on average) were 58% off, and 86% had the right sign. So rev-vdW-DF2 missed our pass mark (0.2 eV and 25%, with differences under 50% off and 85% right in sign). RPBE met it. Trends between faces are barely tested. No measured case had a halogen, a precursor or a large ligand, or was on Mo or a silicide.", "A random 162 steps were searched again on PET-MAD alone, about three times as hard and from another seed. In rev-vdW-DF2 its top was over 0.1 eV lower (about 14% of a typical barrier) in 24, and that much higher in 11. Only 10 of the lower ones were converged saddles that lead to the products, and those were at most 0.5 eV lower.", "As a test of the program alone, VASP made r²SCAN+rVV10 single points on the same structures for 1099 steps of smaller fragments without spin. Its barriers differed from our DFT code's by a mean 0.004 eV (0.6% of their mean size), and by at most 0.03."], "outcome": "The top is a saddle that was converged on DFT's forces, with a negative curvature along its mode. DFT relaxations from its two sides gave the structures before and after it. Those could stop at 0.05 eV/Å, so either may be a shelf and no true minimum.", "top_above_the_reactants_eV": {"rev-vdW-DF2": 0.09, "r²SCAN+rVV10": 0.2, "optB88-vdW": 0.05, "RPBE": 0.09, "range": "0.15 eV, 140% of their mean size (0.15 eV without RPBE)"}, "reaction_energy_eV": {"rev-vdW-DF2": 0.0, "r²SCAN+rVV10": 0.04, "optB88-vdW": -0.03, "RPBE": -0.08, "range": "0.12 eV, of values near zero (0.07 eV without RPBE)", "signs": "differ, but only by RPBE's"}, "rates": {"about": "By transition-state theory, at kT/h over the highest in free energy of the top and the two sides, with no tunnelling, diffusion or count of equivalent paths. Where two fragments meet, a constant is per site, and is to be multiplied by both coverages. The adsorbate's atoms vibrate harmonically on a rigid slab, with imaginary modes and those under 50 cm⁻¹ raised to that, which understates the entropy of what is loosely bound.", "°C": [200, 300, 400], "forward": {"rev-vdW-DF2_zero_point_change_to_the_top_eV": -0.02, "rev-vdW-DF2_prefactor_over_the_top_at_300_°C_per_s": "3.1e+12", "log10_rate_constant_per_s": {"rev-vdW-DF2": [11.8, 11.9, 12.0], "r²SCAN+rVV10": [10.5, 10.9, 11.2], "optB88-vdW": [12.1, 12.2, 12.3], "RPBE": [11.7, 11.9, 12.0], "range": [1.6, 1.3, 1.1], "range_without_RPBE": [1.6, 1.3, 1.1]}}, "backward": {"rev-vdW-DF2_zero_point_change_to_the_top_eV": 0.01, "rev-vdW-DF2_prefactor_over_the_top_at_300_°C_per_s": "1.1e+12", "log10_rate_constant_per_s": {"rev-vdW-DF2": [11.1, 11.3, 11.4], "r²SCAN+rVV10": [10.2, 10.5, 10.7], "optB88-vdW": [11.1, 11.2, 11.3], "RPBE": [10.2, 10.5, 10.7], "range": [0.9, 0.8, 0.7], "range_without_RPBE": [0.9, 0.8, 0.7]}}}, "in_rev-vdW-DF2": {"apart": {"SiHI2*": "I to 1 Co and 1 Si; Si to 2 Co and 3 Si; H to 1 Co; I to 1 Co", "I*": "I to 1 Co and 1 Si", "SiHI*": "Si to 2 Co and 3 Si; H to 1 Co; I to 1 Co"}, "along_the_path": {"before": {"eV_against_the_top_on_the_structures_mesh": -0.08, "parting_I1–Si2_Å": 2.74, "bonded": "I to 1 Co and 1 Si; Si to 2 Co and 3 Si; H to 1 Co; I to 1 Co"}, "top": {"eV_against_the_top_on_the_structures_mesh": 0.0, "parting_I1–Si2_Å": 3.1, "bonded": "I to 1 Co (×2); Si to 2 Co and 3 Si; H to 1 Co"}, "after": {"eV_against_the_top_on_the_structures_mesh": -0.03, "parting_I1–Si2_Å": 3.5, "bonded": "I to 1 Co and 1 Si; Si to 2 Co and 3 Si; H to 1 Co; I to 1 Co"}}, "at_the_top": {"bonds_to_the_slab_Å": {"I1–Co(s)": [2.56], "Si2–Co(s)": [2.32, 2.39], "Si2–Si(s)": [2.67, 2.79, 2.82], "H3–Co(s)": [1.57], "I4–Co(s)": [2.58]}, "own_bonds_Å": {"I1–Si2": 3.1, "Si2–H3": 1.85, "Si2–I4": 2.85}, "bader_charge_e": -0.23, "bader_charges_e": {"I1": -0.27, "Si2": 0.59, "H3": -0.29, "I4": -0.26}, "work_function_eV": {"clean": 4.79, "with_it": 4.95}, "d_band_centre_of_the_bonded_atoms_when_clean_eV": -1.12, "largest_move_of_a_slab_atom_Å": 0.19, "wavenumbers_cm-1": "14i 34 37 58 104 112 159 182 259 406 495 1634", "structure_Å": "I1 0.00 0.00 2.50; Si2 -0.44 -2.85 1.36; H3 -2.27 -2.69 1.63; I4 0.38 -5.32 2.53; Co(s) 0.59 0.26 0.02; Co(s) 0.03 -3.43 -0.90; Si(s) -1.02 -1.16 -0.78; Si(s) 1.66 -1.86 0.05; Si(s) -1.54 -5.00 -0.09; Co(s) -2.36 -2.83 0.07; Co(s) 0.61 -5.96 0.05"}}, "run_times": ["a search for a fragment's poses with the learned potential PET-MAD (100 atoms): 1,032 s on 16 vCPUs (AMD EPYC).", "a search for a step's saddles with the learned potential PET-MAD (100 atoms): 768 s on 16 vCPUs (AMD EPYC).", "rev-vdW-DF2 search for a saddle and its ends in our DFT code, with the learned potential PET-MAD choosing the steps (100 atoms): 955 s on 16 vCPUs (AMD EPYC).", "rev-vdW-DF2 relaxation of a slab in our DFT code (96 atoms): 26 s on 16 vCPUs (AMD EPYC).", "rev-vdW-DF2 single point on a slab in our DFT code, with a search for lower electronic states, 3 runs (96 to 100 atoms): 20 to 719 s each on 16 vCPUs (AMD EPYC).", "r²SCAN+rVV10 single point on a slab in our DFT code, with a search for lower electronic states, 2 runs (96 to 100 atoms): 140 to 230 s each on 16 vCPUs (AMD EPYC).", "optB88-vdW single point on a slab in our DFT code, with a search for lower electronic states, 2 runs (96 to 100 atoms): 38 to 60 s each on 16 vCPUs (AMD EPYC).", "RPBE single point on a slab in our DFT code, with a search for lower electronic states, 2 runs (96 to 100 atoms): 33 to 59 s each on 16 vCPUs (AMD EPYC).", "searches for saddles and their ends with a learned potential, and not DFT (100 atoms): 8 s on one shared H100.", "rev-vdW-DF2 force constants of an adsorbate by finite differences in our DFT code (100 atoms): 387 s on 16 vCPUs (AMD EPYC)."]}